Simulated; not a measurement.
{"formula": "Cu2InAlSe4", "space_group": "I-42m", "property": "point defect", "of": {"defect": "interstitial H"}, "method": {"name": "r²SCAN supercell at one k-point, searched from several starting structures in PBEsol, corrected for its size, and set against HSE06's band edges", "program": "VASP 6.6.1, with our DFT code for the band edges and the permittivity, and pydefect 0.10.1 for the correction", "known_error": "Hydrogen's levels were 0.07 eV from measured ones on average in eight semiconductors; formation energies were 0.5 eV off for Schottky and Frenkel pairs, nearly all in halides, and a like calculation of neutral oxygen vacancies was 0.8 eV off."}, "notes": ["H₂ is taken as no richer than at 1000 K and 1 bar, and all else is at 0 K.", "Only its likeliest places were calculated, so a lower one may have been missed. Only the nearest neighbours are listed, so longer bonds may be left out.", "The remaining notes are on the crystal's structure and ground state.", "r²SCAN puts Cu's and Ag's filled d levels too high, so such a compound's gap is typically 0.6 to 1.1 eV too narrow, and can close."], "caution": "Some of these results are doubtful; see the notes after them.", "structure": {"cell": {"a": 5.694, "c": 11.354}, "sites": [["Cu", "4d", 0, 0.5, 0.25], ["In", "2a", 0, 0, 0], ["Al", "2b", 0, 0, 0.5], ["Se", "8i", 0.2341, 0.2341, 0.3673]], "relaxed_in": "r²SCAN", "starting_structure": "a calculated one from the Alexandria database"}, "values": {"host_band_gap_eV": 1.18, "stable_charges": [1, -1], "transition_levels": [{"charges": "+1/-1", "above_valence_band_eV": 0.87, "below_conduction_band_eV": 0.31}], "formation_energy_with_fermi_level_at_valence_band_top_eV": {"+1": 1.08, "-1": 2.83}, "formation_energy_with_fermi_level_in_mid_gap_eV": 1.67, "growth_for_these_energies": {"favours_the_defect": "most", "chemical_potentials_from_elements_at_0_K_eV": {"H": -0.71}, "in_equilibrium_with": ["H₂ gas at 1000 K and 1 bar"]}}, "ground_state": {"method": "r²SCAN", "program": "our DFT code", "energy_above_hull_meV_per_atom": 5, "magnetic_order": "none"}, "notes_on_the_results": {"notes": ["Charges from +1 to −1 were calculated, in a supercell of 48 atoms whose images lie 10.6 Å apart. There, at one mean-value k-point, away from Γ, VASP relaxed eleven defect structures with PBEsol, and then, with r²SCAN, the best at each charge that the defect held. A relaxation stops, often at its first step in the second functional, once it is predicted to gain under 4 meV more in the first or 8 meV in the second, and that gain is counted. One that runs out of steps may have up to 50 meV left. The size correction (after Kumagai and Oba) uses a static permittivity of 9.9 to 10.8 by axis, from our DFT code's perturbation theory with r²SCAN. That functional gives this crystal a direct gap of only 0.43 eV, so the permittivity is a rough one, from a coarse k-mesh that avoids the points of high symmetry.", "Aligned by the mean electrostatic potential, HSE06's valence-band top lies 0.65 eV below r²SCAN's, and its conduction-band bottom 0.10 eV above r²SCAN's, whose gap is 0.44 eV with the supercell's settings. Unless it is said below, a deep level stays put while those edges move, so its depth changes by that edge's shift.", "The level (+1/−1) takes more than one electron at once (negative U), and there the charge 0 lies 0.29 eV higher by a hydrogen-like estimate.", "At a charge of +1, it has 1 Se at 1.56 Å and 1 Cu at 1.80 Å. At a charge of −1, it has 1 Al at 1.69 Å and 1 In at 1.98 Å.", "Another form of this crystal is 1 meV per atom lower, so this one may be unstable to a distortion that this supercell can't hold."]}, "run_times": {"this_property": ["Our DFT code, r²SCAN single point (8 atoms, 75 k-points): 9 s on 4 vCPUs (Intel Xeon).", "Our DFT code, HSE06 single point with band energies (8 atoms, 75 k-points, bands at 1 k-point): 45 s on 16 vCPUs (Intel Xeon).", "Our DFT code, r²SCAN single point with band energies (8 atoms, 5×5×5 k-mesh, bands at 4 k-points): 9 s on 4 vCPUs (Intel Xeon).", "Our DFT code, r²SCAN DFPT permittivity and Born charges with their ground state (8 atoms, 75 k-points): 17 min on 4 vCPUs (Intel Xeon).", "Our DFT code, r²SCAN DFPT Γ-point phonons with their ground state (8 atoms, 75 k-points): 16 min on 16 vCPUs (Intel Xeon).", "pydefect, finite-size charge corrections, 11 runs: 2 to 3 s each on 4 vCPUs (Intel Xeon), summing to 25 s.", "Its runs, timed or not, include those on the perfect crystal, and any on an element, but not those behind its hull of competing phases."]}}